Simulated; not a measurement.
{"formula": "Ca2ScGaSe5", "space_group": "Cmc2_1", "property": "elastic stiffness", "method": {"name": "r²SCAN, from the stresses under strains of about 1% with the atoms relaxed, at 0 K", "program": "dft", "known_error": "In our tests of r²SCAN on semiconductors and insulators without moments, the bulk modulus was typically 6% from the measured one (167 crystals), and the shear modulus 4%, mostly too high (57)."}, "notes": ["The constants are the independent ones, in Voigt's notation, with x along a and y in the plane of a and b.", "The first three moduli are a polycrystal's, as Hill's means of Reuss's and Voigt's bounds, and they give the sound speeds and the Debye temperature. The hydrostatic bulk modulus is a single crystal's, in the limit of zero pressure. The minimum conductivity is Cahill's estimate of what vibrations alone would carry in the same solid fully disordered, at high temperature, and isn't the crystal's.", "An elastically stable crystal can still have unstable vibrations.", "The remaining notes are on the crystal's structure and ground state.", "The gap in r²SCAN is typically 20 to 30% too narrow, by our tests."], "values": {"bulk_modulus_GPa": 47.3, "shear_modulus_GPa": 25.8, "young_modulus_GPa": 65.5, "poisson_ratio": 0.27, "elastically_stable": true, "elastic_constants_GPa": {"C11": 113, "C12": 24.5, "C13": 25.1, "C22": 71.9, "C23": 39.4, "C33": 66.4, "C44": 23.9, "C55": 31.4, "C66": 26.6}, "density_g_per_cm3": 4.5, "hydrostatic_bulk_modulus_GPa": 46.9, "bulk_modulus_bounds_GPa": [46.9, 47.7], "shear_modulus_bounds_GPa": [24.4, 27.2], "universal_anisotropy_index": 0.59, "bulk_over_shear_modulus": 1.83, "young_moduli_along_x_y_z_GPa": [102, 47.6, 43.5], "linear_compressibilities_along_x_y_z_per_TPa": [5.32, 7.33, 8.7], "longitudinal_sound_speed_km_per_s": 4.26, "transverse_sound_speed_km_per_s": 2.4, "mean_sound_speed_km_per_s": 2.66, "debye_temperature_K": 274, "minimum_lattice_thermal_conductivity_W_per_m_K": 0.6}, "structure": {"cell": {"a": 3.924, "b": 17.769, "c": 12.481}, "sites": [["Ca", "4a", 0, 0.1169, 0], ["Ca", "4a", 0, 0.1285, 0.3555], ["Sc", "4a", 0, 0.209, 0.6496], ["Ga", "4a", 0, 0.441, 0.2432], ["Se", "4a", 0, 0.0479, 0.6297], ["Se", "4a", 0, 0.2899, 0.0036], ["Se", "4a", 0, 0.3104, 0.3045], ["Se", "4a", 0, 0.3559, 0.673], ["Se", "4a", 0, 0.4973, 0.9082]], "relaxed_in": "r²SCAN", "starting_structure": "a calculated one from the Alexandria database"}, "ground_state": {"method": "r²SCAN", "program": "dft", "energy_above_hull_meV_per_atom": 36, "magnetic_order": "none"}, "run_times": {"this_property": ["r²SCAN relaxation in a fixed cell for the elastic constants, 7 runs (18 atoms, 81 k-points): from 20 s (4 steps) to 83 s (6 steps) on 16 vCPUs (AMD EPYC), summing to 4.9 min."]}}